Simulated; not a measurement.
{"formula": "KCuCl2F", "space_group": "I4/mcm", "property": "Bader charges", "method": {"name": "r²SCAN+U (U = 3 eV on Cu), with Bader's analysis of the density", "program": "our DFT code", "known_error": "In our tests on over 100 crystals, our DFT code's and VASP's mean charges of an element differed by 0.01 e in the median, and by about 0.3 e at most, in perchlorates, where our DFT code's match a calculation with all the electrons."}, "notes": ["A Bader charge is not an oxidation state: in a salt it's usually smaller, and in an alloy it also counts how the atoms share the space.", "Our own script averages the atoms' charges, and gives any maximum of the density on a bond between two like atoms of a non-metal or metalloid to those atoms.", "The remaining notes are on the crystal's structure and ground state.", "In our tests on five chlorides and bromides, the gap in r²SCAN with a U was up to 1.5 eV too narrow. We have tested no fluoride, whose gap may be several eV too narrow.", "r²SCAN+U can choose the wrong magnetic order, or give one to a crystal that really has none."], "values": {"mean_charges_e": {"K": 0.87, "Cu": 1.21, "Cl": -0.67, "F": -0.74}, "mean_basin_volumes_Å3": {"K": 20.1, "Cu": 10.5, "Cl": 28.1, "F": 14.5}}, "structure": {"cell": {"a": 7.246, "c": 7.715}, "sites": [["K", "4a", 0, 0, 0.25], ["Cu", "4d", 0, 0.5, 0], ["Cl", "8h", 0.2212, 0.7212, 0], ["F", "4b", 0, 0.5, 0.25]], "relaxed_in": "r²SCAN+U (U = 3 eV on Cu)", "starting_structure": "a calculated one, made by putting other elements into a structure from the Materials Project or the Crystallography Open Database and relaxing it with the learned potential PET-OMat"}, "ground_state": {"method": "r²SCAN+U", "program": "our DFT code", "energy_above_hull_meV_per_atom": 30, "magnetic_order": "antiferromagnetic"}, "run_times": {"this_property": ["Our DFT code, r²SCAN+U single point with Bader charges (20 atoms, 5×5×5 k-mesh, spin-polarised): 27 s on 16 vCPUs (Intel Xeon)."]}}